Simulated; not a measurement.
{"formula": "Ni5RhPt4", "space_group": "P4/mmm", "property": "plasma frequency and Fermi velocity", "method": {"name": "r²SCAN", "program": "The DFT code and BoltzTraP2 26.3.1", "known_error": "In our tests on 28 metals, its plasma frequencies missed the measured ones by 13% in the median and were mostly too high, most of all in the magnets Fe and FeSn, at 1.7 and 2.6 times the measured."}, "notes": ["BoltzTraP2 interpolated the bands from 972 irreducible k-points. The sums over the Fermi surface are at 300 K, without spin–orbit coupling. The plasma frequency is Drude's, unscreened. All electrons are taken to have one mean free path λ, which isn't calculated. Correlations that make electrons heavier are left out.", "These are the figures of the magnetic order that is given, and can change much with that order.", "The remaining notes are on the crystal's structure and ground state.", "The magnetic orders were compared without spin–orbit coupling, which is strong on Rh, and can change which is lowest.", "r²SCAN can give a metal moments that are too large, or that the real one lacks, and can choose the wrong order."], "structure": {"cell": {"a": 2.694, "c": 17.907}, "sites": [["Ni", "1a", 0, 0, 0], ["Ni", "2g", 0, 0, 0.201], ["Ni", "2g", 0, 0, 0.4029], ["Rh", "1d", 0.5, 0.5, 0.5], ["Pt", "2h", 0.5, 0.5, 0.1008], ["Pt", "2h", 0.5, 0.5, 0.3009]], "relaxed_in": "r²SCAN", "starting_structure": "a calculated one from the Alexandria database"}, "values": {"plasma_frequency_eV": 6.38, "rms_fermi_velocity_1e5_m_per_s": 4.71, "resistivity_times_mean_free_path_1e-16_ohm_m2": 6.82, "lowest_plasma_frequency_eV": 5.29, "highest_plasma_frequency_eV": 6.86, "resistivity_times_mean_free_path_along_best_axis_1e-16_ohm_m2": 5.69, "resistivity_times_mean_free_path_along_worst_axis_1e-16_ohm_m2": 11.3, "spin_polarisation_of_current_percent": 30}, "ground_state": {"method": "r²SCAN", "program": "dft", "energy_above_hull_meV_per_atom": 14, "magnetic_order": "ferromagnetic"}, "notes_on_the_results": {"notes": ["The plasma frequency is 6.86 eV in the ab plane and 5.29 along c, with a root mean square of 6.38.", "The resistivity times λ is 5.69 × 10⁻¹⁶ Ω m² in the ab plane and 11.3 along c, with a harmonic mean of 6.82.", "The mean plasma frequency is 5.14 eV for the majority spin and 3.77 eV for the minority spin, which add in squares. In these sums the two spins have 0.20 and 0.71 states per eV and atom, with root-mean-square velocities of 8.18 and 3.15 × 10⁵ m/s. With one relaxation time, the current's spin polarisation is 30%, in favour of the majority spin."]}, "run_times": {"this_property": ["r²SCAN single point with band energies, 10 runs (10 atoms, 676 k-points, spin-polarised): from 19 s (bands at 77 k-points) to 38 s (bands at 320 k-points) on 16 vCPUs (AMD EPYC), summing to 4.6 min.", "BoltzTraP2, band interpolation and Boltzmann transport, 4 runs (10 atoms, 37 bands): from 40 s (420 irreducible k-points) to 63 s (180 irreducible k-points) on 4 vCPUs (AMD EPYC), summing to 3.6 min.", "Together these used 89 vCPU-minutes."]}}